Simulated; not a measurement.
{"formula": "PdZn", "space_group": "P4/mmm", "property": "Seebeck coefficient against doping and temperature", "of": {"carriers": "electrons"}, "method": {"name": "Boltzmann equation at a constant relaxation time, on r²SCAN's bands with spin–orbit coupling", "program": "The DFT code and BoltzTraP2 26.3.1", "known_error": "In our tests on six undoped semimetals at 300 K, it had the wrong sign in four, and missed the measured coefficients by 9 to 177 μV/K. In later tests with the DFT code on ScAs and WSi₂, whose bands overlap by over 1 eV, it had the right signs, and missed their small coefficients by up to 7 μV/K. Our only test on a doped crystal whose bands overlap by over 0.1 eV in r²SCAN was Cu₃SbSe₄, which is really a semiconductor, and there it missed measured coefficients by up to 340 μV/K."}, "notes": ["Each mass is that of one parabolic band with as many electrons and the same conductivity or Seebeck coefficient. Those are of the electrons alone, and count the undoped crystal's own among them.", "The values without an axis are for grains of all orientations side by side.", "While one sign of carrier conducts, the coefficient depends on how the relaxation time changes with energy, and not on its length. The second set of values has scattering in proportion to the density of states, which in doped crystals missed measurements by more, nearly always falling short, and sometimes had the wrong sign. Among undoped semimetals it had the measured sign in CoSi, NbP, NbAs, TaAs and ScAs, but on r²SCAN's bands not in Fe₂VAl.", "Doping only moves the Fermi level in the static crystal's bands, which is crude at 10²¹ per cm³. Phonon drag and polarons are left out, and whether the crystal can be so doped or so heated isn't calculated."], "caution": "Some of these results are doubtful; see the notes after them.", "values": {"seebeck_coefficient_microvolt_per_K": null}, "structure": {"cell": {"a": 2.885, "c": 3.346}, "sites": [["Pd", "1a", 0, 0, 0], ["Zn", "1d", 0.5, 0.5, 0.5]], "relaxed_in": "r²SCAN", "starting_structure": "a measured one from the Crystallography Open Database"}, "ground_state": {"method": "r²SCAN", "program": "dft", "energy_above_hull_meV_per_atom": 0, "magnetic_order": "none"}, "notes_on_the_results": {"notes": ["The interpolation misses further points by about 41 meV, which is more than our check allows. So the figures are only a guide, and aren't counted as this crystal's values.", "The undoped crystal's own electrons and holes change the coefficient by 10 μV/K or more up to 10²¹ per cm³ at 300 K, up to 10²¹ at 600 K and up to 10²¹ at 900 K, and the second set's often at heavier doping and lower temperature too. Those values hang on the overlap, and on giving electrons and holes the same relaxation time.", "The bands have an overlap of 5.19 eV, against an overlap of 5.23 eV without spin–orbit coupling. A narrow gap or an overlap can change much with the method, and these results with it.", "Within 0.3 eV of their bottom, the conduction bands have minima at a point near k = (0.03, 0, 0.5) (one valley). Here k is in the reciprocal axes of the conventional cell. Valleys with a barrier of under 15 meV between them count as one.", "BoltzTraP2 interpolated the bands from 655 k-points that symmetry leaves distinct, and misses further points in and around the overlap by about 41 meV.", "If the real crystal has a gap, even HSE06 may leave it too narrow or closed, since the structure was relaxed without one, which can move the bonds that set it.", "The undoped values hang on the overlap, and the coefficient above all on the assumption that electrons and holes have the same relaxation time. At 600 and 900 K the two sets disagree even in its sign, so the bands alone don't settle it.", "The highest power factor is sought among the dopings of 10¹⁷ to 10²¹ per cm³ that give the coefficient the carriers' own sign, and leave the Fermi level within 0.5 eV of the overlap. At 300, 600 and 900 K it is still rising at one of those limits. At 300, 600 and 900 K its coefficient is under 100 μV/K in size, so the carriers' own conduction of heat would leave a poor thermoelectric.", "The remaining notes are on the crystal's structure and ground state.", "Learned potentials relaxed some other structures of this formula and put them higher, and DFT didn't calculate them, so one may still be lower."]}, "run_times": {"this_property": ["r²SCAN+SOC single point with band energies, 3 runs (2 atoms, 1,728 k-points): from 10 s (bands at 135 k-points) to 16 s (bands at 264 k-points) on 4 vCPUs (AMD EPYC), summing to 42 s.", "BoltzTraP2, band interpolation and Boltzmann transport (2 atoms, 7 bands, 655 irreducible k-points): 20 s on 4 vCPUs (AMD EPYC).", "BoltzTraP2, band interpolation and search for valleys (2 atoms, 7 bands, 655 irreducible k-points): 11 s on 4 vCPUs (AMD EPYC).", "Together these used 4.9 vCPU-minutes."]}}